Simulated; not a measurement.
{"material": "amorphous La₃₁Ge₂₇Ti₂₇Ta₁₅ oxide", "family": "optical oxide films and glasses", "design": {"base": "Ti", "second": "Ge", "second_percent": 27, "third": "Ta", "third_percent": 15, "fourth": "La", "fourth_percent": 31}, "nominal_atomic_percent": {"Ge": 9.25, "La": 10.62, "O": 65.75, "Ta": 5.14, "Ti": 9.25}, "method": "One cell of this glass, which learned potentials quenched from the melt and DFT then relaxed. One cell's values scatter about the glass's. Springs kept the hot anions from pairing. So fast a quench leaves more disorder than a real glass has, and the composition may really crystallise or unmix. VASP then calculated the cells in r²SCAN+rVV10 at one k-point, without spin. A cell counts as relaxed if no force is over 0.15 eV/Å. A learned potential proposes how the ions follow a strain or a field, and directions in which it slides are pinned. That can leave one cell's modulus a fifth too high. The moduli are Voigt's averages, an upper bound. Neighbours are counted within 1.32 times the cation's usual distance to its three nearest anions, and their means are over the cations. The mean bond length averages each kind of bond's median. The formation energy is from the elements' crystals and molecules, whose runs had their own cutoff and k-meshes, with no correction. The electrons' responses are plain r²SCAN's. The spectrum is of independent electrons on a finer mesh, with the empty bands raised by HSE06's shift. Tauc's line is fitted where α is 30,000 to 200,000 per cm, and no gap is given where it ends well below the cells' lowest transitions. The index is at 633 nm, from ε∞ in a finite field, with that spectrum's dispersion.", "check_against_measurements": {"summary": "Against measurements on dense films and bulk glasses of oxides and oxynitrides, this method's mean error, and its root-mean-square error in a change, were: density 1% low and 5% (45 cases); Young's modulus 18% low and 21% (29 cases); index 1% high and 3% (34 cases); dielectric constant κ 3% low and 37% (76 cases); Tauc gap 13% low and 23% (31 cases, and 1 with no value). Over amorphous materials of all sorts, they were 1% high and 2% for 50 bond lengths, and 1% high and 13% for 53 coordination numbers. No formation energy or thermal conductivity was compared.", "properties": {"density": {"bar": "met", "least_change_taken_as_resolved": "12%"}, "Young's modulus": {"bar": "missed, with an error in a change of 21% (23% among films), against a bar of 11% and 64% for predicting no change", "least_change_taken_as_resolved": "26%"}, "refractive index": {"bar": "missed, with an error in a change of 4.1% among films, against a bar of 3.5% and 19% for predicting no change", "least_change_taken_as_resolved": "7%"}, "dielectric constant κ": {"bar": "missed, with an error in a change of 37% (45% among films), against a bar of 15% and 90% for predicting no change", "least_change_taken_as_resolved": "57%"}, "Tauc gap": {"bar": "missed, with an error in a change of 23%, against a bar of 9% and 39% for predicting no change", "least_change_taken_as_resolved": "26%"}, "mean bond length": {"bar": "missed, with an error in a change of 2.7% among films, against a bar of 2% and 22% for predicting no change", "least_change_taken_as_resolved": "4%"}, "mean coordination number": {"bar": "missed, with an error in a change of 13% (15% among films), against a bar of 10% and 69% for predicting no change", "least_change_taken_as_resolved": "17%"}}}, "known_limit": "In the comparison with measurements, five of nine films with much La or Zr had a calculated κ of 1.6 to 1.8 times the measured one, though two of LaLuO₃ had a third too little. So a rise in κ that comes from adding either may not be real.", "atoms_in_the_cell": {"Ge": 10, "La": 10, "O": 65, "Ta": 4, "Ti": 10}, "density_g_per_cm3": 5.528, "youngs_modulus_gpa": 102.383, "mean_coordination": 6.029, "mean_bond_length_angstrom": 2.153, "formation_energy_ev_per_atom": -3.008, "static_dielectric_constant": 19.156, "refractive_index": 2.082, "tauc_gap_ev": 4.546, "bulk_modulus_gpa": 93.624, "shear_modulus_gpa": 38.848, "electronic_dielectric_constant": 4.177, "hse06_gap_between_levels_at_gamma_ev": 4.325, "failures": [], "structure_from_the_learned_potential": {"cubic_cell_side_angstrom": 10.967, "positions_angstrom": {"Ge": [[1.0, 7.47, 0.421], [1.868, 4.523, 0.93], [3.966, 0.803, 8.869], [8.459, 2.735, 3.44], [10.726, 2.75, 0.85], [4.686, 9.66, 1.221], [8.572, 7.292, 5.614], [3.202, 3.775, 3.672], [8.545, 0.673, 5.992], [6.276, 3.232, 6.075]], "La": [[5.124, 2.132, 1.38], [6.865, 10.052, 3.463], [10.559, 5.149, 9.436], [9.249, 8.9, 8.694], [1.221, 0.432, 7.16], [10.493, 5.75, 3.447], [6.472, 5.754, 3.631], [7.956, 2.193, 8.881], [6.363, 5.748, 8.42], [3.522, 8.378, 8.651]], "O": [[1.663, 5.922, 10.742], [3.022, 2.111, 8.197], [6.538, 3.623, 7.778], [6.139, 10.786, 1.079], [9.819, 3.325, 4.593], [8.482, 0.938, 4.233], [3.416, 10.902, 1.494], [8.883, 10.04, 2.228], [2.762, 0.267, 5.293], [1.294, 2.542, 6.066], [6.258, 5.461, 1.194], [5.362, 8.643, 2.433], [8.497, 5.753, 4.885], [7.139, 1.542, 6.6], [5.736, 5.072, 5.848], [8.084, 0.02, 9.615], [7.136, 3.391, 4.55], [10.142, 7.961, 5.364], [8.783, 7.281, 2.343], [3.954, 4.791, 7.649], [9.437, 3.854, 7.736], [10.944, 10.503, 9.144], [8.193, 5.396, 10.18], [4.147, 6.65, 4.308], [2.573, 6.808, 6.997], [9.328, 3.108, 10.773], [4.82, 3.896, 3.101], [1.849, 8.664, 10.447], [7.841, 8.732, 10.838], [2.869, 9.217, 3.418], [1.503, 7.076, 4.559], [4.721, 2.341, 5.96], [3.576, 6.93, 1.557], [4.761, 0.5, 3.772], [9.924, 2.011, 2.315], [1.333, 3.089, 0.002], [1.278, 9.09, 6.957], [2.711, 2.152, 3.105], [7.926, 7.388, 7.281], [10.924, 9.572, 0.983], [10.28, 7.399, 10.797], [5.828, 10.148, 5.691], [7.151, 8.088, 4.91], [2.991, 4.407, 5.316], [3.641, 4.232, 0.552], [6.525, 3.246, 10.654], [1.023, 7.331, 2.135], [4.767, 9.221, 10.513], [0.224, 0.955, 0.581], [8.52, 4.441, 2.476], [1.128, 4.181, 7.934], [9.955, 1.381, 6.768], [4.682, 6.518, 9.834], [2.562, 0.049, 9.662], [6.436, 9.237, 8.507], [5.134, 7.48, 6.957], [5.442, 0.94, 9.724], [0.129, 5.348, 5.824], [7.288, 2.396, 2.055], [8.398, 9.984, 6.571], [4.02, 10.682, 7.48], [10.956, 4.524, 1.377], [0.779, 0.031, 3.345], [10.718, 7.033, 7.987], [2.091, 4.813, 2.736]], "Ta": [[2.695, 0.17, 3.371], [10.654, 3.59, 6.292], [7.738, 4.264, 0.657], [0.817, 7.35, 6.41]], "Ti": [[10.401, 0.094, 2.138], [1.019, 10.473, 10.541], [4.054, 5.959, 6.041], [2.732, 7.427, 3.263], [4.528, 5.859, 0.525], [9.177, 8.446, 1.129], [6.644, 10.138, 10.224], [4.57, 0.541, 5.665], [2.67, 3.622, 7.178], [6.467, 8.795, 6.738]]}}, "structure_relaxed_by_dft": {"cubic_cell_side_angstrom": 10.939, "positions_angstrom": {"Ge": [[0.99, 7.457, 0.422], [1.878, 4.509, 0.921], [3.973, 0.805, 8.852], [8.457, 2.733, 3.422], [10.703, 2.734, 0.846], [4.649, 9.609, 1.231], [8.56, 7.275, 5.612], [3.194, 3.766, 3.672], [8.539, 0.667, 5.974], [6.272, 3.227, 6.051]], "La": [[5.089, 2.142, 1.383], [6.837, 10.013, 3.458], [10.515, 5.127, 9.427], [9.209, 8.866, 8.723], [1.248, 0.42, 7.174], [10.484, 5.733, 3.454], [6.478, 5.757, 3.618], [7.919, 2.178, 8.882], [6.345, 5.726, 8.389], [3.496, 8.364, 8.605]], "O": [[1.647, 5.908, 10.708], [3.057, 2.146, 8.222], [6.513, 3.603, 7.764], [6.107, 10.75, 1.096], [9.829, 3.32, 4.572], [8.462, 0.926, 4.209], [3.368, 10.857, 1.473], [8.829, 10.008, 2.2], [2.752, 0.254, 5.274], [1.328, 2.528, 6.071], [6.238, 5.478, 1.199], [5.365, 8.586, 2.428], [8.495, 5.723, 4.901], [7.137, 1.547, 6.583], [5.742, 5.063, 5.825], [8.063, 0.005, 9.614], [7.133, 3.382, 4.522], [10.128, 7.958, 5.341], [8.729, 7.248, 2.363], [3.978, 4.798, 7.632], [9.431, 3.8, 7.732], [10.914, 10.459, 9.111], [8.157, 5.388, 10.13], [4.147, 6.619, 4.276], [2.571, 6.765, 6.979], [9.298, 3.123, 10.747], [4.823, 3.862, 3.111], [1.832, 8.647, 10.402], [7.794, 8.683, 10.828], [2.869, 9.182, 3.41], [1.504, 7.071, 4.551], [4.706, 2.339, 5.928], [3.536, 6.976, 1.497], [4.738, 0.493, 3.738], [9.898, 1.997, 2.311], [1.342, 3.062, 10.93], [1.321, 9.052, 6.976], [2.668, 2.153, 3.083], [7.899, 7.377, 7.278], [10.88, 9.537, 0.972], [10.235, 7.37, 10.77], [5.828, 10.142, 5.678], [7.131, 8.064, 4.901], [2.99, 4.405, 5.314], [3.654, 4.241, 0.551], [6.475, 3.249, 10.616], [1.002, 7.315, 2.14], [4.739, 9.205, 10.481], [0.179, 0.939, 0.562], [8.513, 4.446, 2.463], [1.132, 4.184, 7.914], [9.964, 1.368, 6.733], [4.68, 6.527, 9.796], [2.54, 0.061, 9.613], [6.401, 9.219, 8.495], [5.114, 7.473, 6.913], [5.458, 0.922, 9.706], [0.145, 5.336, 5.814], [7.283, 2.434, 2.003], [8.374, 9.953, 6.573], [4.001, 10.664, 7.452], [0.01, 4.5, 1.384], [0.755, 0.006, 3.33], [10.663, 7.009, 7.961], [2.119, 4.843, 2.73]], "Ta": [[2.667, 0.167, 3.35], [10.65, 3.562, 6.285], [7.702, 4.257, 0.66], [0.813, 7.325, 6.393]], "Ti": [[10.345, 0.085, 2.131], [1.016, 10.443, 10.515], [4.053, 5.961, 6.022], [2.73, 7.396, 3.244], [4.521, 5.883, 0.514], [9.13, 8.404, 1.14], [6.604, 10.111, 10.218], [4.557, 0.543, 5.635], [2.685, 3.625, 7.18], [6.459, 8.789, 6.728]]}}, "run_times": ["melt and quench on the learned potential PET-MAD-S 1.6 (with VASP's single points, to correct its pressure), 6 runs (99 to 100 atoms): 6,212 to 7,509 s each on 4 vCPUs (AMD EPYC, Intel Xeon).", "r²SCAN+rVV10 relaxation in VASP, 6 runs (99 to 100 atoms): 1,158 to 5,233 s each on 16 vCPUs (AMD EPYC, Intel Xeon).", "r²SCAN response to a field in VASP, 4 runs (99 to 100 atoms): 2,349 to 5,029 s each on 16 vCPUs (AMD EPYC, Intel Xeon).", "r²SCAN+rVV10 force constants in VASP, 4 runs (99 to 100 atoms): 1,525 to 3,228 s each on 16 vCPUs (AMD EPYC).", "r²SCAN+rVV10 elastic constants in VASP, 6 runs (99 to 100 atoms): 2,865 to 4,797 s each on 16 vCPUs (AMD EPYC, Intel Xeon).", "HSE06 levels in VASP, 4 runs (99 to 100 atoms): 313 to 552 s each on 16 vCPUs (AMD EPYC, Intel Xeon).", "r²SCAN optical spectrum in VASP, 4 runs (99 to 100 atoms): 1,183 to 2,074 s each on 16 vCPUs (AMD EPYC, Intel Xeon)."]}